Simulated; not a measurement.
{"formula": "NdBi2O4I", "space_group": "P4/mmm", "property": "point defect", "of": {"defect": "O on I's site"}, "method": {"name": "r²SCAN supercell at one k-point, searched from several starting structures in PBEsol, corrected for its size, and set against HSE06's band edges", "program": "VASP 6.6.1, with our DFT code for the band edges and the permittivity, and pydefect 0.10.1 for the correction"}, "notes": ["Charges from +1 to −1 were calculated, in a supercell of 64 atoms whose images lie 11.3 Å apart. There, at one mean-value k-point, away from Γ, VASP relaxed nine defect structures with PBEsol, and then, with r²SCAN, the best at each charge that the defect held. A relaxation stops, often at its first step in the second functional, once it is predicted to gain under 4 meV more in the first or 8 meV in the second, and that gain is counted. One that runs out of steps may have up to 50 meV left. The size correction (after Kumagai and Oba) uses a static permittivity of 17 to 37 by axis.", "The competing phases have Nd only as trivalent, so a real phase with another valence could raise the defect's least cost.", "I₂ and O₂ are taken as no richer than at 1000 K and 1 bar, and all else is at 0 K.", "The remaining notes are on the crystal's structure and ground state.", "Nd is calculated as trivalent, with its 4f electrons held in the core, so their moment and levels are left out. Its PAW file is pslibrary's, regenerated with an added f projector that was set by agreement with VASP.", "The gap in r²SCAN is typically 20 to 30% too narrow, by our tests.", "With spin–orbit coupling a gap in r²SCAN is usually too narrow, so it needn't be nearer the real one than the gap without.", "The ground state's values with spin–orbit coupling are our DFT code's without it, plus the changes that VASP finds in r²SCAN, since our DFT code can't add it with our PAW files that hold 4f electrons in the core."], "caution": "Some of these results are doubtful; see the notes after them.", "structure": {"cell": {"a": 3.978, "c": 9.744}, "sites": [["Nd", "1a", 0, 0, 0], ["Bi", "2h", 0.5, 0.5, 0.2587], ["O", "4i", 0, 0.5, 0.1499], ["I", "1b", 0, 0, 0.5]], "relaxed_in": "r²SCAN", "starting_structure": "a measured one from the Crystallography Open Database"}, "values": {"host_band_gap_eV": 2.04, "stable_charges": [1, -1], "transition_levels": [{"charges": "+1/-1", "above_valence_band_eV": 0.88, "below_conduction_band_eV": 1.17}], "formation_energy_with_fermi_level_at_valence_band_top_eV": {"+1": 0.65, "-1": 2.41}, "formation_energy_with_fermi_level_in_mid_gap_eV": 1.38, "growth_for_these_energies": {"favours_the_defect": "most", "chemical_potentials_from_elements_at_0_K_eV": {"O": -1.33, "I": -1.06}, "in_equilibrium_with": ["I₂ gas at 1000 K and 1 bar", "solid Nd₃Bi₅O₁₂ (structure by analogy)", "solid Bi₅O₇I from the Materials Project"]}, "opposite_growth": {"chemical_potentials_from_elements_at_0_K_eV": {"O": -2.48, "I": -1.06}, "in_equilibrium_with": ["elemental Bi", "I₂ gas at 1000 K and 1 bar", "solid NdOI from the Materials Project"], "adds_to_formation_energy_eV": 1.14}}, "ground_state": {"method": "r²SCAN", "program": "our DFT code", "energy_above_hull_meV_per_atom": 0, "magnetic_order_without_4f_moments": "none"}, "notes_on_the_results": {"notes": ["Aligned by the mean electrostatic potential, HSE06's valence-band top lies 0.35 eV below r²SCAN's, and its conduction-band bottom 0.09 eV above r²SCAN's, whose gap is 1.60 eV with the supercell's settings. These values leave out spin–orbit coupling, which narrows the ground state's gap by 0.34 eV. The 4f electrons of Nd are held in the core, so any band edge, level or trapping that they would bring is left out. Unless it is said below, a deep level stays put while those edges move, so its depth changes by that edge's shift.", "The level (+1/−1) takes more than one electron at once (negative U), and there the charge 0 lies 0.35 eV higher with its hole self-trapped (and its self-interaction taken out).", "At a charge of −1, it has 4 Bi at 2.17 to 3.57 Å, 4 O at 2.69 to 3.56 Å, 3 I at 3.48 to 4.07 Å and 1 Nd at 3.84 Å, where I had 8 Bi at 3.67 Å, 8 O at 3.95 Å, 4 I at 3.98 Å and 2 Nd at 4.87 Å (of which 1 Nd is now 6.11 Å away, 4 Bi are now 4.26 to 4.93 Å away, 4 O are now 4.75 to 5.34 Å away and 1 I is now 4.71 Å away), and lies 1.4 Å off the site. At a charge of +1, it has 1 I at 1.95 Å, 4 Bi at 2.67 to 3.49 Å, 2 O at 2.98 to 3.88 Å and 1 Nd at 4.95 Å, where I had 8 Bi at 3.67 Å, 8 O at 3.95 Å, 4 I at 3.98 Å and 2 Nd at 4.87 Å (of which 1 Nd is now 5.80 Å away, 4 Bi are now 5.07 to 5.52 Å away, 6 O are now 4.18 to 5.76 Å away and 3 I are now 4.46 to 6.17 Å away), and lies 2.3 Å off the site.", "The following capture's numbers are only for information, and aren't settled, since one of its two states is never stable. At a charge of 0 the defect can capture an electron from the conduction-band bottom, which frees 1.52 eV. The atoms then move, by 5.5 amu^½ Å in mass-weighted distance, and give 0.99 eV to phonons, so the emission peaks at 0.53 eV. Of that relaxation, 0.30 eV is the correction for the cell's size, mostly for the ions' polarisation beyond it. The motion and its forces are only those within the cell. By the forces that set off that motion, the phonons' mean energy is 28 meV, and so the Huang–Rhys factor is 35. That makes the band 0.39 eV wide at half its height in the cold, and 0.56 eV at 300 K. The two states' parabolas cross 0.07 eV up, which is the classical barrier to capture without light. Any error in HSE06's gap passes into these energies. This capture is at the level (0/−1), 0.52 eV above the valence-band top and 1.52 eV below the conduction-band bottom. That isn't among the levels above, since the state at a charge of 0 misses being stable by 0.35 eV where it comes nearest. In that state the hole traps itself. 82% of its orbital is on one O, with 7% on one I nearby. The O's 2 bonds to Bi, of 2.17 Å, lengthen by 0.18 Å.", "With the Fermi level at the valence-band top, the formation energy is 1.88 eV at a charge of 0. By these runs that charge is never stable.", "At a charge of +1 it has moved so far that it is really an interstitial beside a vacancy. Only the nearest neighbours are listed, so longer bonds may be left out.", "The remaining notes are on the crystal's structure and ground state.", "The ground state's band edges weren't searched for again with spin–orbit coupling, so its gap with that may be too wide."], "on_the_method": {"known_error": "This sort of defect wasn't checked systematically, but donors' levels deeper than 0.1 eV were 0.4 eV from measured ones on average, and anion vacancies' 0.6 eV; formation energies were 0.5 eV off for Schottky and Frenkel pairs, nearly all in halides, and a like calculation of neutral oxygen vacancies was 0.8 eV off."}}, "run_times": {"this_property": ["Our DFT code, r²SCAN single point, 2 runs (8 atoms): 6 s (64 k-points) and 10 s (256 k-points) on 4 vCPUs (Intel Xeon).", "Our DFT code, HSE06 single point with band energies (8 atoms, 64 k-points, bands at 1 k-point): 30 s on 16 vCPUs (Intel Xeon).", "Our DFT code, r²SCAN single point with band energies (8 atoms, 150 k-points, bands at 4 k-points): 7 s on 4 vCPUs (Intel Xeon).", "Our DFT code, r²SCAN DFPT Γ-point phonons, permittivity and Born charges with their ground state (8 atoms, 100 k-points, 400-point k-mesh for the field's response in a reduced basis, 864-point k-mesh for the sum of the electric susceptibility): 2.0 min on 16 vCPUs (AMD EPYC).", "pydefect, finite-size charge corrections, 11 runs: 2 to 3 s each on 4 vCPUs, summing to 26 s.", "Its runs, timed or not, include those on the perfect crystal, and any on an element, but not those behind its hull of competing phases."]}}